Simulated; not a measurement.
{"series": "MoO2* → MoO* + O* on Mo(110)", "what_changes": "the layer that covers the face", "about": "These values are gathered from the members' own records, and the series may have further members that aren't given here. A pair of members is compared in the methods that have both. The methods disagree on it if two put it in opposite orders, each by more than any stated margin, and it's otherwise too close to tell if one is within that margin. Signs are counted likewise. A percentage is null where the mean size is within the margin. Agreement between methods doesn't show that they're right.", "quantities": [{"quantity": "the top above the reactants, in eV", "methods_and_checks": ["Plane-wave PAW DFT. rev-vdW-DF2 made the structures and vibrations, from starts that learned potentials proposed, and r²SCAN+rVV10, optB88-vdW and RPBE are single points on those structures. optB88-vdW is close kin to rev-vdW-DF2, so their agreement shows little. RPBE has no dispersion, so it binds large fragments too weakly, to the slab and to each other. A star marks what is adsorbed. Energies are electronic, with no zero-point energy unless they say so. PET-MAD ran with D3 dispersion. A covered cell keeps its whole layer, and no barrier to getting through that is counted. Against 15 barriers of small molecules on Ru, Rh, Ir and NiAl, derived from measurements (three are those of functionals that match molecular beams, one of them RPBE), the mean absolute error was 0.41 eV (46% of the mean size) in rev-vdW-DF2, 0.50 (55%) in r²SCAN+rVV10, 0.35 (39%) in optB88-vdW and 0.16 (18%) in RPBE. On average rev-vdW-DF2 put the 7 from the gas 0.56 eV (77%) too low, the 5 splittings on the surface 0.29 eV (31%) too low and the 3 recombinations 0.28 eV (22%) too high. In rev-vdW-DF2, 29 differences between them of over 0.2 eV (0.87 on average) were 58% off, and 86% had the right sign. So rev-vdW-DF2 missed our pass mark (0.2 eV and 25%, with differences under 50% off and 85% right in sign). RPBE met it. Trends between faces are barely tested. No measured case had a halogen, a precursor or a large ligand, or was on Mo or a silicide. That check is of clean faces. Among spectators only two values were checked, water's binding among O on Ru and CO's barrier to burning among O on Rh (with 0.44 of a layer, against the measured 0.5), and the mean absolute error was 0.18 eV (20% of the mean size) in rev-vdW-DF2, 0.33 (37%) in r²SCAN+rVV10, 0.18 (21%) in optB88-vdW and 0.27 (30%) in RPBE. These are too few for a pass."], "members": [{"member": "none", "note": "The Mo–O distance is already 2.85 Å in the minimum before this saddle, which is past what counts as a bond. ", "optB88-vdW": 0.15, "RPBE": 0.07}, {"member": "C*, 8 in the cell, or 7.1 a nm²", "note": "Its own record lists doubts. ", "rev-vdW-DF2": 1.33, "r²SCAN+rVV10": 1.45, "optB88-vdW": 1.33, "RPBE": 1.26}, {"member": "O*, 12 in the cell, or 10.7 a nm²", "note": "Its own record lists doubts. ", "rev-vdW-DF2": 0.88, "r²SCAN+rVV10": 0.81, "optB88-vdW": 0.85, "RPBE": 1.44}]}]}